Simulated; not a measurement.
{"formula": "Sr2Rh3PtBi4", "space_group": "P-4m2", "property": "plasma frequency and Fermi velocity", "method": {"name": "r²SCAN+rVV10", "program": "The DFT code and BoltzTraP2 26.3.1", "known_error": "In our tests on 28 metals, its plasma frequencies missed the measured ones by 13% in the median and were mostly too high, most of all in the magnets Fe and FeSn, at 1.7 and 2.6 times the measured."}, "notes": ["BoltzTraP2 interpolated the bands from 228 irreducible k-points. The sums over the Fermi surface are at 300 K, without spin–orbit coupling. The plasma frequency is Drude's, unscreened. All electrons are taken to have one mean free path λ, which isn't calculated. Correlations that make electrons heavier are left out."], "structure": {"cell": {"a": 4.804, "c": 10.464}, "sites": [["Sr", "2g", 0, 0.5, 0.2438], ["Rh", "1a", 0, 0, 0], ["Rh", "2g", 0, 0.5, 0.6211], ["Pt", "1b", 0.5, 0.5, 0], ["Bi", "1c", 0.5, 0.5, 0.5], ["Bi", "1d", 0, 0, 0.5], ["Bi", "2g", 0, 0.5, 0.8743]], "relaxed_in": "r²SCAN+rVV10", "starting_structure": "a calculated one from the Alexandria database"}, "values": {"plasma_frequency_eV": 4.02, "rms_fermi_velocity_1e5_m_per_s": 5.07, "resistivity_times_mean_free_path_1e-16_ohm_m2": 16.2, "lowest_plasma_frequency_eV": 2.35, "highest_plasma_frequency_eV": 4.64, "resistivity_times_mean_free_path_along_best_axis_1e-16_ohm_m2": 12.3, "resistivity_times_mean_free_path_along_worst_axis_1e-16_ohm_m2": 44.8}, "ground_state": {"method": "r²SCAN+rVV10", "program": "dft", "energy_above_hull_meV_per_atom": 60, "magnetic_order": "none"}, "notes_on_the_results": {"notes": ["The plasma frequency is 4.64 eV in the ab plane and 2.35 along c, with a root mean square of 4.02. On their own k-mesh, these sums have 0.58 states per eV and atom at the Fermi level.", "The resistivity times λ is 12.3 × 10⁻¹⁶ Ω m² in the ab plane and 44.8 along c, with a harmonic mean of 16.2."]}, "run_times": {"this_property": ["r²SCAN+rVV10 single point with band energies, 5 runs (10 atoms, 192 k-points): from 12 s (bands at 40 k-points) to 43 s (bands at 320 k-points) on 16 vCPUs (AMD EPYC), summing to 2.1 min.", "BoltzTraP2, band interpolation and Boltzmann transport, 3 runs (10 atoms, 7 bands): from 4 s (40 irreducible k-points) to 5 s (228 irreducible k-points) on 4 vCPUs (AMD EPYC), summing to 13 s.", "Together these used 35 vCPU-minutes."]}}